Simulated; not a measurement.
{"formula": "Be4Si2O7(OH)2", "space_group": "Cmc2_1", "property": "relaxed structure and ground state", "method": {"name": "optB86b-vdW", "program": "VASP 6.6.1", "in_general": "The crystal is relaxed with density functional theory in VASP, a plane-wave PAW code, using optB86b-vdW, a nonlocal van der Waals functional, with spin. DFT starts from a learned potential's guess (PET-MAD or PET-OMat) where that lies near the starting structure, and from the starting structure too where the guess goes far. A few collinear magnetic orders are tried wherever a moment survives, and the relaxation keeps the starting symmetry unless such an order lowers it. All this is at 0 K, for perfectly ordered crystals, without zero-point energy, spin–orbit coupling or a Hubbard U. VASP gives the energies, forces and stresses, and our own optimiser moves the atoms and the cell, with the stress corrected for the finite cutoff."}, "structure": {"cell": {"a": 8.72, "b": 15.175, "c": 4.578}, "sites": [["Be", "8b", 0.1708, 0.054, 0], ["Be", "8b", 0.1723, 0.2787, 0.4953], ["H", "4a", 0, 0.1367, 0.7837], ["H", "4a", 0, 0.1967, 0.2723], ["Si", "8b", 0.1739, 0.3868, 0.9967], ["O", "4a", 0, 0.0936, 0.943], ["O", "4a", 0, 0.2396, 0.4329], ["O", "4a", 0, 0.4202, 0.9281], ["O", "8b", 0.2029, 0.2897, 0.8467], ["O", "8b", 0.2043, 0.0432, 0.3515], ["O", "8b", 0.2059, 0.3762, 0.3478]], "relaxed_in": "optB86b-vdW", "starting_structure": "a measured one from the Crystallography Open Database", "before_relaxation": {"space_group": "Cmc2_1", "cell": {"a": 8.713, "b": 15.268, "c": 4.568}, "sites": [["Be", "8b", 0.1726, 0.0525, 0], ["Be", "8b", 0.1736, 0.2798, 0.4947], ["H", "4a", 0, 0.1325, 0.7968], ["H", "4a", 0, 0.2006, 0.2641], ["Si", "8b", 0.1749, 0.3859, 0.9978], ["O", "4a", 0, 0.0876, 0.9416], ["O", "4a", 0, 0.2447, 0.4315], ["O", "4a", 0, 0.4153, 0.9354], ["O", "8b", 0.2062, 0.2909, 0.845], ["O", "8b", 0.2095, 0.043, 0.3503], ["O", "8b", 0.2101, 0.3757, 0.3438]]}}, "values": {"volume_Å3_per_atom": 8.91, "density_g_per_cm3": 2.61, "formation_energy_eV_per_atom": -2.598, "band_gap_eV": 5.95, "least_direct_gap_eV": 6.14, "magnetic_order": "none"}, "measured": ["Measured at an unlisted temperature: a = 8.713 Å, b = 15.268 Å and c = 4.568 Å (Downs and Ross, American Mineralogist 72, 979, 1987; COD 9001104). The relaxed volume is 0.3% smaller. In the measured cell, the relaxed fractional coordinates put every atom within 0.10 Å of its measured place."], "notes_on_the_results": {"notes": ["Relaxed Be₄Si₂O₇(OH)₂: space group Cmc2_1, 34 atoms in the primitive cell, 8.91 Å³ per atom, 2.61 g/cm³", "Neighbours: Be1 and Be2 have 4 O at 1.63 to 1.66 Å [BeO₄ tetrahedron, angles 106 to 115°]. H1 and H2 have 1 O at 0.98 Å, and face 1 O at 2.17 to 2.24 Å (O–H···O 175 to 178°). Si has 4 O (1 at 1.63 and 3 at 1.64 Å) [SiO₄ tetrahedron]. O1 and O2 have 1 H at 0.98 Å and 2 Be at 1.63 to 1.64 Å (Be–O–Be 133°). O3 has 2 Si at 1.63 Å (137° apart). O4, O5 and O6 have 2 Be at 1.64 to 1.66 Å and 1 Si at 1.64 Å. The shortest Be–Si distance is 2.79 Å, Be–Be 2.80 Å and Si–Si 3.03 Å.", "Formation energy: −2.598 eV per atom, from hcp Be (space group P6_3/mmc), H₂ molecules, Si (space group Fd-3m) and O₂ molecules.", "Magnetism: no moments survive from a start with parallel spins.", "Band gap (optB86b-vdW): 5.95 eV, indirect, from a point near k = (0.5, 0.04, 0.41) to Γ. The least direct gap is 6.14 eV, at Γ. Here k is in the reciprocal axes of the conventional cell."]}, "run_times": {"this_calculation": ["The learned potential PET-MAD, first guess at the structure, which DFT may not use (34 atoms): 13 s on 4 vCPUs (AMD EPYC).", "VASP, optB86b-vdW single point, 2 runs (34 atoms): 94 s (16 k-points, spin-polarised, light settings) and 1.8 min (64 k-points) on 32 vCPUs (AMD EPYC).", "The learned potential PET-OMat, finite-difference Hessian to precondition DFT's relaxation (34 atoms): 15 s on 4 vCPUs (AMD EPYC).", "VASP, optB86b-vdW relaxation (34 atoms, 16 k-points, 6 steps): 3.1 min on 32 vCPUs (AMD EPYC).", "VASP, optB86b-vdW single point with band energies (34 atoms, 32 k-points, bands at 92 k-points): 4.1 min on 32 vCPUs (AMD EPYC).", "Together these used 5.7 vCPU-hours."]}}